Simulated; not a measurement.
{"material": "Fm-3m Cu(100) on Pnma NiGe(001)", "family": "joints between two conductors", "design": {"substrate": "NiGe", "film": "Cu", "fit": 1}, "method": "One abrupt interface between two stoichiometric slabs in vacuum, at 0 K, with the film strained to the substrate. Indices are on the axes of each space group's standard setting. Each crystal was relaxed beforehand in r²SCAN+rVV10 in VASP. The learned potential PET-MAD ranked its faces and endings, and with D3 chose the arrangement, and but for magnetic metals and some other magnets set the film's thinning and inner displacements and each slab's far face, which DFT holds as they are. r²SCAN+rVV10 in our DFT code (PAW, 480 eV, dipole correction) relaxed up to 6 Å on each side of the interface, and the same atoms of each slab alone, for up to three pairs of endings. The values are those of the pair with the highest work of separation less the cost of its two cuts, which is the potential's less what the bare slabs gain in DFT.", "check_against_measurements": {"summary": "The works were compared with published values for 30 pairs. The 6 pairs of solid elements, whose values rest on estimated surface energies, were 0.27 J/m² off (root mean square), but the 24 of a metal on a carbide, nitride or boride, mostly measured as liquid drops and then raised by 28% (the median by which the solid metals' calculated surface energies exceed their liquids' measured surface tensions), were 1.3 J/m² too high on average, and their differences hardly beat predicting none (1.15 against 1.26 J/m²). The work functions of 41 faces, nearly all of elements, were 0.31 eV off, and 0.11 eV too low on average. Works between other compounds, and the distance, are unchecked. About a fifth of the library was added after this comparison: most of its magnets, ordered alloys and semimetals, every crystal of over 24 atoms, and those with Pr, Nd or a noble gas.", "properties": {"work of separation": {"bar": "missed, with an error in a change of 1.18 J/m², against a bar of 0.45 and 1.44 for predicting no change", "least_change_taken_as_resolved": "1.45 J/m²"}, "contact potential": {"bar": "missed, with an error in a change of 0.41 eV, against a bar of 0.30 and 0.82 for predicting no change", "least_change_taken_as_resolved": "0.45 eV"}}}, "warnings": ["Nothing tests how far the two crystals would react in time, or whether this interface could be grown. Other faces, endings or oxygen contents can give very different values."], "substrate": {"formula": "NiGe", "space_group": "Pnma", "lattice_lengths_A": [5.315, 3.426, 5.777], "face": "(001)", "cells_in_the_ending": 1, "outer_planes_before_relaxing": "Ge, Ni at 0.6 Å, Ni at 1.3 Å, Ge at 1.9 Å", "on_the_relaxed_bare_face": "each element's outermost atom lies at a depth of 0.0 Å for Ge and 0.7 Å for Ni", "bare_work_function_eV": 4.58}, "film": {"formula": "Cu", "space_group": "Fm-3m", "lattice_lengths_A": [3.569, 3.569, 3.569], "face": "(100)", "cells_in_the_ending": 1, "outer_planes_before_relaxing": "Cu, Cu at 1.8 Å", "note": "The lattice lengths are the unstrained crystal's, and the bare levels the strained film's.", "bare_work_function_eV": 4.62}, "fit": "6 cells of Cu(100) on 2 of NiGe(001), with [001] along [010], in 36.4 Å² and 74 atoms; the film is strained by −0.7% and −4.0% in the plane and +3.0% along its normal", "values": {"work_of_separation_J_per_m2": 2.74, "shortest_distance_across_A": 2.29, "contact_potential_eV": 0.04}, "standard_errors": {}, "definitions": {"work_of_separation_J_per_m2": "The energy to part the interface into two relaxed slabs, with the film still strained.", "shortest_distance_across_A": "The shortest distance between an atom of the substrate and one of the film.", "contact_potential_eV": "The film's work function less the substrate's, on the bare faces that join."}, "search": ["the learned potential PET-MAD, with D3's dispersion, relaxed 32 placings, and has a work of separation of 2.93 J/m² for this one", "NiGe ends, before relaxing and in one cell of its face, in Ge, Ni at 0.6 Å, Ni at 1.3 Å, Ge at 1.9 Å"], "other_endings": [], "bonding": "shortest distance across 2.29 Å (Cu–Ge, the film's atom first); contacts within 1.17 times their covalent radii and 0.7 Å of both atoms' shortest: Cu–Ge 22.0 per nm² at 2.29–2.76 Å, Cu–Ni 19.2 per nm² at 2.46–2.94 Å", "structure": {"cell_A": [[3.426, 0.0, 0.0], [0.0, 10.63, 0.0], [0.0, 0.0, 35.84]], "symbols": "Ge Ni Ni Ge Ge Ni Ni Ge Ge Ni Ni Ge Ge Ni Ni Ge Ge Ni Ni Ge Ge Ni Ni Ge Ge Ni Ni Ge Ge Ni Ni Ge Cu Cu Cu Cu Cu Cu Cu Cu Cu Cu Cu Cu Cu Cu Cu Cu Cu Cu Cu Cu Cu Cu Cu Cu Cu Cu Cu Cu Cu Cu Cu Cu Cu Cu Cu Cu Cu Cu Cu Cu Cu Cu", "substrate_atoms": 32, "positions_from_the_learned_potential_A": [[0.86, 1.62, 6.51], [2.57, 0.12, 7.06], [2.57, 2.71, 7.64], [0.86, 4.29, 8.16], [2.57, 1.05, 9.27], [0.86, 2.65, 9.84], [0.86, 5.28, 10.49], [2.57, 3.68, 11.12], [0.86, 1.64, 12.12], [2.57, 0.06, 12.76], [2.57, 2.64, 13.44], [0.86, 4.24, 14.02], [2.57, 1.03, 15.19], [0.86, 2.65, 15.75], [0.86, 5.45, 16.22], [2.57, 3.98, 16.76], [0.86, 6.93, 6.51], [2.57, 5.44, 7.06], [2.57, 8.03, 7.64], [0.86, 9.6, 8.16], [2.57, 6.37, 9.27], [0.86, 7.96, 9.84], [0.86, 10.6, 10.49], [2.57, 8.99, 11.12], [0.86, 6.94, 12.1], [2.57, 5.32, 12.73], [2.57, 8.03, 13.33], [0.86, 9.67, 14.0], [2.57, 6.34, 14.91], [0.86, 7.89, 15.43], [0.86, 10.45, 16.35], [2.57, 8.75, 16.66], [0.86, 1.09, 29.33], [2.58, 1.1, 27.55], [0.87, 1.1, 25.73], [2.58, 1.1, 23.92], [0.86, 1.07, 22.14], [2.57, 1.07, 20.38], [0.86, 1.19, 18.4], [0.86, 4.64, 29.33], [2.58, 4.64, 27.55], [0.87, 4.64, 25.73], [2.58, 4.64, 23.92], [0.87, 4.68, 22.1], [2.58, 4.68, 20.32], [0.86, 4.55, 18.53], [2.58, 2.87, 29.33], [0.86, 2.87, 27.55], [2.58, 2.87, 25.73], [0.87, 2.87, 23.92], [2.58, 2.88, 22.15], [0.86, 2.86, 20.41], [2.58, 2.78, 18.72], [0.86, 8.18, 29.33], [2.58, 8.18, 27.55], [0.87, 8.19, 25.73], [2.58, 8.18, 23.92], [0.86, 8.17, 22.05], [2.58, 8.17, 20.17], [0.86, 8.2, 18.33], [2.58, 6.41, 29.33], [0.86, 6.41, 27.55], [2.58, 6.41, 25.73], [0.87, 6.41, 23.92], [2.58, 6.44, 22.06], [0.86, 6.43, 20.16], [2.58, 6.35, 18.17], [2.58, 9.95, 29.33], [0.86, 9.95, 27.55], [2.58, 9.96, 25.73], [0.87, 9.96, 23.92], [2.58, 9.92, 22.09], [0.86, 9.95, 20.26], [2.58, 10.14, 18.5]], "relaxed_positions_A": [[0.86, 1.62, 6.51], [2.57, 0.12, 7.06], [2.57, 2.71, 7.64], [0.86, 4.29, 8.16], [2.57, 1.05, 9.27], [0.86, 2.65, 9.84], [0.86, 5.28, 10.49], [2.57, 3.68, 11.12], [0.86, 1.64, 12.12], [2.57, 0.05, 12.75], [2.57, 2.64, 13.45], [0.86, 4.27, 14.03], [2.57, 1.02, 15.22], [0.86, 2.66, 15.73], [0.86, 5.47, 16.23], [2.57, 3.97, 16.78], [0.86, 6.93, 6.51], [2.57, 5.44, 7.06], [2.57, 8.03, 7.64], [0.86, 9.6, 8.16], [2.57, 6.37, 9.27], [0.86, 7.96, 9.84], [0.86, 10.6, 10.49], [2.57, 8.99, 11.12], [0.86, 6.96, 12.1], [2.57, 5.32, 12.71], [2.57, 8.04, 13.34], [0.86, 9.69, 14.02], [2.57, 6.33, 14.91], [0.86, 7.91, 15.42], [0.86, 10.43, 16.36], [2.57, 8.69, 16.71], [0.86, 1.09, 29.39], [2.57, 1.09, 27.61], [0.86, 1.09, 25.78], [2.57, 1.09, 23.97], [0.86, 1.06, 22.19], [2.57, 1.07, 20.4], [0.86, 1.19, 18.39], [0.86, 4.63, 29.39], [2.57, 4.63, 27.61], [0.86, 4.64, 25.78], [2.57, 4.64, 23.97], [0.86, 4.68, 22.15], [2.57, 4.67, 20.34], [0.86, 4.55, 18.55], [2.57, 2.86, 29.39], [0.86, 2.86, 27.61], [2.57, 2.86, 25.78], [0.86, 2.86, 23.97], [2.57, 2.87, 22.2], [0.86, 2.85, 20.43], [2.57, 2.77, 18.73], [0.86, 8.18, 29.39], [2.57, 8.18, 27.61], [0.86, 8.18, 25.78], [2.57, 8.18, 23.97], [0.86, 8.17, 22.09], [2.57, 8.17, 20.2], [0.86, 8.18, 18.35], [2.57, 6.4, 29.39], [0.86, 6.41, 27.61], [2.57, 6.41, 25.78], [0.86, 6.41, 23.97], [2.57, 6.43, 22.11], [0.86, 6.43, 20.19], [2.57, 6.35, 18.16], [2.57, 9.95, 29.39], [0.86, 9.95, 27.61], [2.57, 9.95, 25.78], [0.86, 9.95, 23.97], [2.57, 9.91, 22.13], [0.86, 9.96, 20.28], [2.57, 10.14, 18.5]], "largest_force_eV_per_A": 0.026}, "run_times": ["structure search with the learned potential PET-MAD and D3 (74 atoms): 128 s on 16 vCPUs (AMD EPYC).", "r²SCAN+rVV10 relaxation of a slab in our DFT code, 3 runs (32 to 74 atoms): 34 to 192 s each on 16 vCPUs (AMD EPYC, Intel Xeon).", "r²SCAN+rVV10 single point of a slab in our DFT code, 3 runs (32 to 74 atoms): 60 to 233 s each on 16 vCPUs (AMD EPYC, Intel Xeon)."]}